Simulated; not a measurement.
{"formula": "PdVF6", "space_group": "P-1", "property": "orbital make-up of the electronic states", "method": {"name": "r²SCAN+U (U = 1 eV on V), with Löwdin's projections of the states", "program": "our DFT code", "known_error": "In our tests on eleven compounds of Cr to Ni, VASP's U, which acts on other orbitals than our DFT code's, gave the d states 1 to 9 points more of the valence edge, in one made the lowest empty state another band's, and moved the d states' centre up by up to 0.4 eV and the anion's p down by up to 0.6 in the five where those were compared, while another choice of orbitals often changes a share by 10 to 60% of itself."}, "notes": ["Our DFT code projects the states on free atoms' orbitals, made orthogonal by Löwdin's method, and our own script averages over energy, so counts and shares are approximate.", "A shell's centre is the mean energy of the middle 80% of its filled states, over all its element's atoms, and its marks are the means around their 10% and 90% points. Its count includes its share of the bonds, so a formally empty shell has one too.", "What a shell has below the lowest energy that is counted, as in the 2s bands of N, O and F, is left out, so its count can be short.", "Energies are from the valence-band top, and states are counted down to −12 eV. A shell may have gaps between its marks, so its centre is a mean and needn't be a level. Weight in a distant band can pull a mark far out, and the centre too.", "The U lowers the filled states of the shell that it acts on and raises the empty ones, so these figures depend on its size.", "The shares of the highest filled and the lowest empty state are means over any states that are degenerate with them. Those within 0.3 eV can differ, since a flatter band nearby can outweigh that state.", "The rest of the states lies in shells that aren't named, such as most elements' outer s, or in no orbital, as between the atoms. Most metals' empty p shells aren't projected on, so their neighbours' counts and shares take in part of that weight.", "The remaining notes are on the crystal's structure and ground state.", "r²SCAN+U can choose the wrong magnetic order, or give one to a crystal that really has none.", "With a U, an order of the d orbitals can distort a crystal far more than it really does."], "caution": "The crystal's structure or ground state is in some doubt; see the notes after the results.", "values": {"filled_shells": {"Pd 4d": {"electrons_per_atom": 8.2, "centre_eV": -1.95, "lower_mark_eV": -5.5, "upper_mark_eV": -0.8}, "V 3d": {"electrons_per_atom": 2.7, "centre_eV": -4.05, "lower_mark_eV": -6.5, "upper_mark_eV": -0.1}, "F 2p": {"electrons_per_atom": 5.5, "centre_eV": -4.33, "lower_mark_eV": -6.1, "upper_mark_eV": -2.7}}, "shares_within_0.3_eV_of_the_valence_band_top_percent": {"V 3d": 65, "F 2p": 24, "Pd 4d": 8, "the rest": 3}, "shares_within_0.3_eV_of_the_conduction_band_bottom_percent": {"V 3d": 66, "F 2p": 17, "Pd 4d": 13, "the rest": 3}, "shares_of_the_highest_filled_state_percent": {"V 3d": 69, "F 2p": 28, "Pd 4d": 1, "the rest": 2}, "shares_of_the_lowest_empty_state_percent": {"V 3d": 58, "Pd 4d": 24, "F 2p": 15, "the rest": 3}}, "structure": {"cell": {"a": 5.038, "b": 5.049, "c": 5.471, "alpha": 90.14, "beta": 116.81, "gamma": 119.74}, "sites": [["Pd", "1a", 0, 0, 0], ["V", "1g", 0, 0.5, 0.5], ["F", "2i", 0.1359, 0.7163, 0.26], ["F", "2i", 0.1438, 0.8756, 0.722], ["F", "2i", 0.4507, 0.5904, 0.7324]], "relaxed_in": "r²SCAN+U (U = 1 eV on V)", "starting_structure": "a calculated one from the Open Quantum Materials Database"}, "ground_state": {"method": "r²SCAN+U", "program": "our DFT code", "energy_above_hull_meV_per_atom": 0, "magnetic_order": "antiferromagnetic"}, "notes_on_the_results": {"notes": ["The remaining notes are on the crystal's structure and ground state.", "The crystal's relaxation began in space group R-3 with 8 atoms in the primitive cell, and didn't keep that symmetry.", "Against the structure on which the magnetic orders were first compared, the lowest one's relaxation strains the crystal by up to 1.7% and shifts atoms by up to 0.08 Å.", "The electrons with a U may settle in several states, and this is the lowest that a search found in this cell.", "The crystal has moments on Pd, which has no U, and in our tests on such compounds the gap in r²SCAN+U was typically a third of HSE06's."]}, "run_times": {"this_property": ["Our DFT code, r²SCAN+U single point with density of states (16 atoms, 100 k-points, 880-point k-mesh for the density of states, spin-polarised): 71 s on 16 vCPUs (AMD EPYC)."]}}